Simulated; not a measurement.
{"formula": "Tl", "space_group": "P6_3/mmc", "property": "the elastic constants, and the bulk, shear and Young's moduli", "method": {"name": "small strains, starting from the crystal as relaxed in vdW-DF3-opt2", "program": "VASP 6.6.1", "run_in": "vdW-DF3-opt2", "as_run": ["VASP strained the relaxed crystal, in vdW-DF3-opt2."], "in_general": "The cell is strained slightly along each independent direction, its atoms are relaxed, and the elastic constants are read from the stresses, in the ground state's own method and magnetic order. The moduli are Hill's means for a dense polycrystal at 0 K. They say how a perfect crystal gives at first, and nothing of when it yields or breaks. Our DFT code, VASP or ABINIT gives the forces and stresses, and our own scripts fit the constants to them. Outside our DFT code they also relax the atoms, and they correct VASP's stress for its cutoff."}, "notes": ["VASP strained the relaxed crystal, in vdW-DF3-opt2."], "structure": {"cell": {"a": 3.518, "c": 5.562}, "sites": [["Tl", "2c", "1/3", "2/3", 0.25]], "relaxed_in": "vdW-DF3-opt2", "starting_structure": "a measured one from the Crystallography Open Database"}, "values": {"bulk_modulus_in_GPa": 32, "shear_modulus_in_GPa": 7, "Young's_modulus_in_GPa": 19}, "notes_on_the_results": {"notes": ["Elastic constants in GPa (atoms relaxed under strains of about 2%, x along a and y in the plane of a and b): C₁₁ = 38.4, C₁₂ = 30.2, C₁₃ = 25.3, C₃₃ = 54.1, C₄₄ = 8.0.", "A polycrystal, by Hill's mean: bulk modulus 32.3 GPa, shear modulus 6.7 GPa, Young's modulus 18.9 GPa, Poisson's ratio 0.40."]}, "run_times": {"this_calculation": ["The learned potential PET-OMat, finite-difference Hessian to precondition DFT's relaxation, 4 runs (2 atoms): 1 to 13 s each on 4 vCPUs (AMD EPYC), summing to 28 s.", "VASP, vdW-DF3-opt2 relaxation in a fixed cell for the elastic constants, 4 runs (2 atoms, 7,935 k-points): from 69 s (1 step) to 8.3 min (3 steps) on 16 vCPUs, summing to 18 min.", "Together these used 4.8 vCPU-hours."]}}